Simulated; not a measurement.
{"formula": "Cr2CoNi9", "space_group": "P4/mmm", "property": "magnetic ground state among collinear orders", "method": {"name": "r²SCAN", "program": "our DFT code", "known_error": "On metals of V to Ni other than oxides and halides in our tests, it told rightly whether a magnet has a net moment or is an antiferromagnet in 82 of 96, made strong magnets' net moments 14% too large on average, and gave moments to 13 of 22 that have no magnetic order. Its competing phases and elements may have used any of our builds. Put on one zero, their energies agreed within 0.13 meV per atom in nine of ten, but about one magnetic run in fifty ended in another state."}, "notes": ["The moments are spins alone, and a site's is that within a sphere whose radius is about 0.4 of its atom's shortest bond.", "A label such as Ni1 counts that element's sites, in the structure's order.", "Moments that are too large can reverse the polarisation's sign, as they do in iron.", "r²SCAN puts the magnetic metals Cr, Fe and Co too low in energy beside many of their compounds, so one that has been made can seem unstable, most of all where that element is among its competing phases.", "In our tests r²SCAN made most magnetic metals' net moments too large, a few by over half. A weak moment can be several times too large, and even a large one may not be real."], "caution": "Some of these results are doubtful; see the notes after them.", "values": {"magnetic_order": "ferromagnetic", "kind_of_order_is_decided_in_this_method": true, "net_moment_μB_per_formula_unit": 12.56, "magnetisation_T": 1.11, "site_moments_μB": {"Cr": 2.65, "Co": 2.17, "Ni1": 0.76, "Ni2": 0.4, "Ni3": 0.49, "Ni4": 0.7}, "spin_polarisation_at_fermi_level_percent": -9, "list_of_orders": [{"order": "parallel spins", "energy_meV_per_magnetic_atom": 0}, {"order": "Co opposed to Cr (spins opposed in none of the Cr–Cr pairs at 3.52 Å and all of the Co–Cr pairs at 3.53 Å)", "energy_meV_per_magnetic_atom": 8.5}, {"order": "spins opposed in 1/10 of the Cr–Cr pairs at 3.52 Å and half of the Co–Cr pairs at 3.53 Å", "energy_meV_per_magnetic_atom": 24}, {"order": "spins opposed in all of the Cr–Cr pairs at 3.52 Å and none of the Co–Cr pairs at 3.53 Å", "energy_meV_per_magnetic_atom": 30}]}, "structure": {"cell": {"a": 3.524, "c": 10.582}, "sites": [["Cr", "2g", 0, 0, 0.3338], ["Co", "1a", 0, 0, 0], ["Ni", "1c", 0.5, 0.5, 0], ["Ni", "2e", 0, 0.5, 0.5], ["Ni", "2h", 0.5, 0.5, 0.3308], ["Ni", "4i", 0, 0.5, 0.1617]], "relaxed_in": "r²SCAN", "starting_structure": "a calculated one from the Alexandria database"}, "ground_state": {"method": "r²SCAN", "program": "our DFT code", "energy_above_hull_meV_per_atom": 32}, "repeats": [{"of": "relaxation and ground state", "report": ["VASP relaxed Cr₂CoNi₉ again in r²SCAN, from our DFT code's structure but with its own starting spins, with VASP's own PAW files and energies of the elements. Our DFT code's values are in brackets.", "It has space group P4/mmm, with a = 3.518 Å (3.524 Å), c = 10.604 Å (10.582 Å), and no atom shifted by more than 0.007 Å within the cell.", "Formation energy: 0.028 eV per atom (0.027).", "Volume: 10.94 Å³ per atom (10.95).", "Gap: 0.00 eV (0.00).", "Net moment: 12.97 μB per formula unit (12.56).", "Largest site moment: 2.67 μB (2.65).", "Magnetism: ferromagnetic, with a net moment of 12.97 μB per formula unit (μ₀M = 1.152 T). The moments within atomic spheres, whose radii are about 0.4 of each atom's shortest bond and so grow with it, are Cr 2.67, Co 2.15, Ni1 0.81, Ni2 0.47, Ni3 0.55, Ni4 0.73 μB.", "This is the lowest state found from 15 collinear starts. On the structure relaxed from parallel spins, rougher runs with fewer k-points give the states these energies in meV per magnetic atom, by the share of pairs that are opposed: parallel, 0; parallel with other moments on Ni, +4.6; Co opposed to Cr (none of Co–Co at 3.51 Å, none of Cr–Cr at 3.51 Å and all of Co–Cr at 3.55 Å), +9.2; all of Co–Co at 3.51 Å, all of Cr–Cr at 3.51 Å and none of Co–Cr at 3.55 Å, +36. With each relaxed and with the full k-points, the best other state lies 6.6 meV per magnetic atom higher. The list leaves out further states, from +18.1 up. The atoms that count as magnetic here are all of the Cr, all of the Co and 7/9 of the Ni.", "The second code searched the magnetic orders by itself, so its value may be for other orders than the first code's. It also counts other atoms as magnetic, so its value is given for each of those that the first counts."], "run_times": {"this_calculation": ["VASP, r²SCAN single point, 9 runs (12 atoms, light settings): from 8.2 min (32 k-points, spin-polarised) to 2.2 h (243 k-points, spin-polarised) on 4 vCPUs, summing to 5.2 h.", "VASP, r²SCAN single point, 14 runs (spin-polarised): from 15 min to 2.1 h (both of those: 12 atoms, 384 k-points) on 16 vCPUs, summing to 11 h.", "The learned potential PET-OMat, finite-difference Hessian to precondition DFT's relaxation, 7 runs: from 8 s to 12 s (both of those: 12 atoms) on 4 vCPUs, summing to 72 s.", "VASP, r²SCAN relaxation, 6 runs (12 atoms, spin-polarised): from 13 min (144 k-points, 2 steps) to 2.8 h (384 k-points, 4 steps) on 16 vCPUs, summing to 8.7 h.", "VASP, r²SCAN relaxation (24 atoms, 72 k-points, spin-polarised, 3 steps): 2.4 h on 32 vCPUs (AMD EPYC).", "VASP, r²SCAN single point with band energies (12 atoms, 384 k-points, bands at 111 k-points, spin-polarised): 26 min on 16 vCPUs (Intel Xeon).", "Together these used 418 vCPU-hours."]}}], "notes_on_the_results": {"notes": ["By their coarse meshes of k-points, the list's energies can be several meV off.", "The polarisation is averaged over about 0.1 eV, and is negative since it favours the minority spin.", "This is the lowest state found from 15 collinear starts. The list's distances and energies, per magnetic atom, are from rougher runs with fewer k-points, on the structure relaxed from parallel spins. With the two compared states relaxed and with the full k-points, the best other state lies 9.5 meV per magnetic atom higher. The list leaves out further states, from +27 up. The atoms that count as magnetic here are all of the Cr, all of the Co and 5/9 of the Ni."]}}